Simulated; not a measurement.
{"formula": "SrLa2Al2O7", "space_group": "I4/mmm", "property": "lattice thermal conductivity", "of": {"temperature_K": 300}, "method": {"name": "the phonons' Boltzmann equation with three-phonon, four-phonon and isotope scattering, and wave-like tunnelling between branches, on forces from r²SCAN", "program": "The DFT code, phono3py 4.13 and FourPhonon 1.3, with our own scripts for the force constants", "known_error": "In our test of r²SCAN near 300 K on 44 crystals that are bonded in three dimensions, it lay typically 13% above single crystals' measured values and 50% above polycrystals', and one in ten was off by a factor of 2."}, "notes": ["The crystal is taken as perfectly ordered, and any mixing of its elements on one kind of site, as in a solid solution, would usually lower the conductivity, and greatly if their masses differ widely.", "The conductivity is a mean over directions, for the perfect lattice as it is at 0 K, whether or not that survives to this temperature.", "The force constants were fitted to the forces in 76 randomly displaced supercells, with Born charges found by perturbation theory with r²SCAN.", "The strongest bonds set the cubic forces' share, which says little of a loosely held atom.", "The carriers' medians are weighted by the heat that each mode carries, and that of the free path needn't be the product of the other two. These medians follow whichever modes still carry the heat, so more scattering can raise them.", "Branches are counted from the lowest at each wavevector.", "The phonons' mesh has 726 wavevectors, and a listed mode's share of the heat is that of all its equivalent wavevectors together. The modes nearest Γ also stand for the longer waves that the mesh misses, so their shares, and those of the lowest frequencies, depend on the mesh.", "Tunnelling between branches is in the conductivity, and is left out of the shares of the heat and of the medians.", "An element's sites are numbered in the order in which the structure lists them.", "Wavevectors q are in the reciprocal axes of the conventional cell.", "The remaining notes are on the crystal's structure and ground state.", "The gap in r²SCAN is typically 20 to 30% too narrow, by our tests."], "values": {"conductivity_W_per_m_K": 8.4, "conductivity_by_axis_W_per_m_K": {"a": 9.3, "b": 9.3, "c": 6.7}, "isotopically_pure_conductivity_W_per_m_K": 8.4, "conductivity_in_100_nm_grains_W_per_m_K": 6.0, "conductivity_by_axis_within_one_100_nm_grain_W_per_m_K": {"a": 6.7, "b": 6.7, "c": 4.7}, "frequency_below_which_heat_is_carried_in_100_nm_grains_cm-1": {"50%": 133, "90%": 448}, "percent_of_heat_by_the_lowest_three_branches_in_100_nm_grains": 39, "lattice_thermal_diffusivity_mm2_per_s": 3.2, "isochoric_heat_capacity_MJ_per_m3_K": 2.67, "heat_carriers": {"median_free_path_nm": 21, "median_speed_km_per_s": 3.6, "median_lifetime_ps": 6.9, "percent_of_heat_capacity_that_carries_half_the_heat": 1.1}, "frequency_below_which_heat_is_carried_cm-1": {"50%": 80, "90%": 415}, "percent_of_heat_by_frequency_cm-1": {"0 to 50": 27, "50 to 100": 29, "100 to 150": 10, "150 to 200": 2, "200 to 250": 5, "250 to 300": 5, "300 to 350": 4, "350 to 400": 4, "400 to 450": 5, "450 to 500": 3, "over 500": 4}, "percent_of_heat_by_branch": {"1": 19, "2": 22, "3": 15, "4": 3, "5": 4, "6": 1, "7 to 36": 36}, "modes_that_carry_the_most_heat": [{"branch": 3, "at": "q = (1/11, 0, 0)", "equivalent_wavevectors": 4, "frequency_cm-1": 55, "speed_km_per_s": 6.5, "lifetime_ps": 28, "percent_of_heat": 5.1}, {"branch": 2, "at": "q = (1/11, 0, 1/3)", "equivalent_wavevectors": 8, "frequency_cm-1": 44, "speed_km_per_s": 4.2, "lifetime_ps": 38, "percent_of_heat": 4.4}, {"branch": 3, "at": "q = (1/11, 0, 1/3)", "equivalent_wavevectors": 8, "frequency_cm-1": 69, "speed_km_per_s": 6.8, "lifetime_ps": 14, "percent_of_heat": 4.3}, {"branch": 1, "at": "q = (1/11, 0, 0)", "equivalent_wavevectors": 4, "frequency_cm-1": 35, "speed_km_per_s": 4.2, "lifetime_ps": 50, "percent_of_heat": 4.0}, {"branch": 2, "at": "q = (1/11, 0, 0)", "equivalent_wavevectors": 4, "frequency_cm-1": 37, "speed_km_per_s": 4.3, "lifetime_ps": 45, "percent_of_heat": 3.6}, {"branch": 2, "at": "q = (0, 0, 1/3)", "equivalent_wavevectors": 2, "frequency_cm-1": 24, "speed_km_per_s": 4.3, "lifetime_ps": 97, "percent_of_heat": 2.2}, {"branch": 1, "at": "q = (0, 0, 1/3)", "equivalent_wavevectors": 2, "frequency_cm-1": 24, "speed_km_per_s": 4.3, "lifetime_ps": 97, "percent_of_heat": 2.2}, {"branch": 1, "at": "q = (1/11, 0, 1/3)", "equivalent_wavevectors": 8, "frequency_cm-1": 32, "speed_km_per_s": 3.5, "lifetime_ps": 26, "percent_of_heat": 2.1}], "heat_capacity_weighted_anharmonic_linewidth_percent_of_frequency": 2.2, "cubic_forces_at_classical_thermal_displacements_percent_of_harmonic": 11, "four_phonon_percent_of_heat_carrying_phonons_scattering": 13, "tunnelling_percent_of_conductivity": 8}, "structure": {"cell": {"a": 3.751, "c": 20.582}, "sites": [["Sr", "2a", 0, 0, 0], ["La", "4e", 0, 0, 0.1801], ["Al", "4e", 0, 0, 0.4107], ["O", "2b", 0, 0, 0.5], ["O", "4e", 0, 0, 0.2992], ["O", "8g", 0, 0.5, 0.099]], "relaxed_in": "r²SCAN", "starting_structure": "a calculated one from the Materials Project"}, "ground_state": {"method": "r²SCAN", "program": "dft", "energy_above_hull_meV_per_atom": 8, "magnetic_order": "none"}, "notes_on_the_results": {"notes": ["The conductivity would be 15% higher without four-phonon scattering, and 1% lower in the relaxation-time approximation.", "Our own correction for the longest sound waves, which phono3py's mesh samples poorly, gives 12% of the conductivity.", "The grains' walls are taken to scatter every phonon. The conductivity in grains includes 0.70 W/(m K) of tunnelling, which was calculated again with the walls' scattering added to the modes' widths. The values by axis within one grain include tunnelling.", "Tunnelling isn't calculated again for the mean values without four-phonon scattering and with one isotope of each element, but is held at 0.70 W/(m K).", "By the fitted force constants, the lowest optical mode at Γ is 96 cm⁻¹, moving the atoms mostly perpendicular to c, with 90% of its kinetic energy on La; and the lowest mode of the waves that double the cell, at the zone-boundary point q = (0, 0, 1), is 62 cm⁻¹, moving the atoms mostly perpendicular to c, with 42% of its kinetic energy on La, 29% on Sr, 18% on O (13% on O3) and 11% on Al. A mode can be low because its atoms are heavy, so these shares needn't show which atom is held most loosely.", "A separate calculation of its harmonic spectrum, by frozen waves, found no imaginary mode at its own wavevectors."]}, "run_times": {"this_property": ["Drawing of randomly displaced supercells: 1 s on 4 vCPUs (AMD EPYC).", "r²SCAN single point, 44 runs: from 14 s (36 atoms, 12 k-points) to 40 s (36 atoms, 16 k-points) on 4 vCPUs, summing to 17 min.", "r²SCAN single point, 36 runs: from 7 s to 13 s (both of those: 60 atoms, 8 k-points) on 16 vCPUs (AMD EPYC), summing to 6.1 min.", "r²SCAN DFPT permittivity and Born charges with their ground state (12 atoms, 72 k-points, further k-points of its own for the field's response): 25 s on 4 vCPUs (Intel Xeon Platinum 8259CL).", "phono3py and FourPhonon, phonon Boltzmann transport with three-phonon scattering and randomly sampled four-phonon processes, after a fit of force constants to given forces (12 atoms, 726 three-phonon q-points): 4.3 min on 16 vCPUs (AMD EPYC).", "Together these used 3.9 vCPU-hours."]}}